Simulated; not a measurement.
{"formula": "Nb2RhPd", "space_group": "P4/mmm", "property": "relaxed structure and formation energy", "method": {"name": "r²SCAN", "program": "dft", "known_error": "On alloys and other crystals with few anions or none in our tests, it missed measured formation enthalpies by 0.05 eV per atom and volumes by 1.5% on average. Its competing phases and elements may have used any of our builds. Put on one zero, their energies agreed within 0.13 meV per atom in nine of ten, but about one magnetic run in fifty ended in another state."}, "notes": ["A learned potential took the relaxation's first steps, and DFT finished it. No distortion of lower symmetry was looked for, except any that an order of spins or orbitals brings, so the crystal may be unstable against one.", "The hull is built from a list of measured and predicted phases of these elements, in the same method. Most of those were relaxed by a learned potential and then loosely by DFT, which in a few left the potential's cell as it was.", "In our tests the cohesive energies of 22 transition metals missed by 0.4 eV per atom on average, and a compound carries its elements' errors in proportion.", "The states at the Fermi level are averaged over about 0.1 eV.", "The formation energy is relative to bcc Nb, fcc Rh and fcc Pd (ferromagnetic in r²SCAN, unlike the real metal; the moments lower that metal by about 10 meV per Pd atom).", "Our list of phases has no other structure of this formula, so none was compared."], "values": {"formation_energy_eV_per_atom": -0.374, "energy_above_hull_meV_per_atom": 39, "cohesive_energy_eV_per_atom": 5.98, "band_gap_eV": 0.0, "states_at_fermi_level_per_eV_per_atom": 0.83, "unenhanced_sommerfeld_coefficient_mJ_per_K2_per_mol_of_atoms": 1.96, "density_g_per_cm3": 10.36, "volume_Å3_per_atom": 15.83, "magnetic_order": "none", "dimensions_of_bonding": 3, "is_polar": false, "nearest_neighbours_Å": {"Nb–Nb": 2.82, "Rh–Pd": 2.82}, "neighbours": {"Nb": "4 Nb at 2.82 Å, 4 Rh at 2.82 Å and 4 Pd at 2.82 Å [cuboctahedron]", "Rh": "4 Pd at 2.82 Å and 8 Nb at 2.82 Å [cuboctahedron]", "Pd": "4 Rh at 2.82 Å and 8 Nb at 2.82 Å [cuboctahedron]"}, "shortest_distances_of_other_pairs_Å": {"Rh–Rh": 3.98, "Pd–Pd": 3.98}, "lowest_mixture_of_other_formulas": [{"formula": "NbPd2", "space_group": "Immm", "share_of_atoms": 0.375, "formation_energy_eV_per_atom": -0.436, "structure_is_from": "the Materials Project"}, {"formula": "Nb2Rh", "space_group": "P4_2/mnm", "share_of_atoms": 0.375, "formation_energy_eV_per_atom": -0.365, "structure_is_from": "Alexandria"}, {"formula": "NbRh", "space_group": "P4/mmm", "share_of_atoms": 0.25, "formation_energy_eV_per_atom": -0.452, "structure_is_from": "the Materials Project"}], "energy_above_that_mixture_meV_per_atom": 39}, "structure": {"cell": {"a": 3.985, "c": 3.987}, "sites": [["Nb", "2e", 0, 0.5, 0.5], ["Rh", "1a", 0, 0, 0], ["Pd", "1c", 0.5, 0.5, 0]], "relaxed_in": "r²SCAN", "before_relaxation": {"source": "a calculated one from the Alexandria database", "space_group": "P4/mmm", "cell": {"a": 4.014, "c": 4.026}, "sites": [["Nb", "2e", 0, 0.5, 0.5], ["Rh", "1a", 0, 0, 0], ["Pd", "1c", 0.5, 0.5, 0]]}}, "notes_on_the_results": {"notes": ["No lower state came from starting with parallel or opposed spins."]}, "run_times": {"relaxation_and_ground_state": ["The learned potential PET-MAD, first guess at the structure, which DFT may not use (4 atoms): 10 s on 4 vCPUs (Intel Xeon).", "r²SCAN single point, 17 runs: from 5 s (4 atoms, 128 k-points, spin-polarised) to 23 s (8 atoms, 245 k-points, spin-polarised, light settings) on 4 vCPUs (Intel Xeon), summing to 2.6 min.", "r²SCAN relaxation (4 atoms, 588 k-points, 5 steps): 9 s on 4 vCPUs (Intel Xeon).", "r²SCAN relaxation (4 atoms, 3,168 k-points, 5 steps): 6 s on 16 vCPUs (AMD EPYC).", "r²SCAN single point with band energies (4 atoms, 686 k-points, bands at 307 k-points): 7 s on 4 vCPUs (Intel Xeon).", "Together these used 14 vCPU-minutes."]}}